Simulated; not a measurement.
{"formula": "As2Te3", "space_group": "R-3m", "property": "quasiparticle band gap", "method": {"name": "G₀W₀ from HSE06, without phonons or spin–orbit coupling, but for the values that name the coupling", "program": "dft", "known_error": "In our tests on six crystals whose gaps in r²SCAN are too narrow to start from, G₀W₀ from HSE06 without spin–orbit coupling was 0.1 to 0.5 eV wider than the measured gap."}, "notes": ["For the gap with spin–orbit coupling, each band edge is moved as the coupling moves it in r²SCAN.", "The DFT code gives the quasiparticle levels, and our own scripts extrapolate them in plane waves and k-points and interpolate them onto a denser mesh of k-points.", "Coordinates of k are in the reciprocal axes of the conventional cell.", "The remaining notes are on the crystal's structure and ground state.", "A real form can lie above another if it is made at high pressure or temperature. DFT can also misrank two forms, as r²SCAN puts rutile above anatase, and hcp Co above bcc.", "The ground state's two gaps alone don't show whether spin–orbit coupling has inverted the bands."], "structure": {"cell": {"a": 4.048, "c": 29.965}, "sites": [["As", "6c", 0, 0, 0.3949], ["Te", "3a", 0, 0, 0], ["Te", "6c", 0, 0, 0.2188]], "relaxed_in": "r²SCAN+rVV10", "starting_structure": "a calculated one from the Materials Project"}, "values": {"band_gap_eV": 0.4, "gap_type": "indirect, but nearly direct", "valence_top_at": "near k = (0, 0.13, 1.23)", "conduction_bottom_at": "near k = (0, 0.1, 1.18)", "least_direct_gap_eV": 0.45, "least_direct_gap_at": "near k = (0, 0.11, 1.17)", "numerical_error_eV": 0.06, "quasiparticle_weight_at_valence_top": 0.77, "quasiparticle_weight_at_conduction_bottom": 0.78, "gap_between_the_same_states_in_HSE06_eV": 0.47, "gap_between_the_same_states_with_bare_exchange_eV": 3.6, "band_gap_with_spin_orbit_eV": 0.32, "least_direct_gap_with_spin_orbit_eV": 0.35}, "measured": ["Measured on As2Te3 (C2/m): band gap 1.0 eV (298 K).", "Measured on As2Te3 (monoclinic, C2/m): band gap 1.0 eV (0 K)."], "ground_state": {"method": "r²SCAN+rVV10", "program": "dft", "energy_above_hull_meV_per_atom": 17, "band_gap_eV": 0.3, "band_gap_with_spin_orbit_eV": 0.21, "magnetic_order": "none"}, "notes_on_the_results": {"notes": ["At their nearest, the two edges' k-points lie 0.06 Å⁻¹ apart.", "On 128 k-points, with the screening and the empty bands cut off at 100 eV, G₀W₀'s gap is an unconverged 0.42 eV. Extrapolating the mesh, from 50 and 128 points, changes that by −0.02 eV. Extrapolating the basis, by runs with harder PAW files and cutoffs of up to 260 eV on a coarser mesh, and by a remainder that is fitted to higher cutoffs in small cells, changes it by +0.01 eV. An edge lies between the mesh's points, where the correction is interpolated. The numerical error is about ±0.06 eV, mostly from the basis.", "With the coupling, r²SCAN's least direct gap is 0.25 eV. Its bands are taken not to be inverted, since the states on the gap's two sides don't exchange their weights on the elements.", "The remaining notes are on the crystal's structure and ground state.", "The crystal lies 17 meV per atom above another structure of this formula, a measured one (COD 9017478) in space group C2/m, whose strongest bonds, judged by their lengths, form chains."]}, "run_times": {"this_property": ["G₀W₀@HSE06 quasiparticle energies with their ground state, 2 runs (5 atoms, 361 bands, 100 eV screening cutoff): 8 s (4 k-points) and 40 s (50 k-points) on 4 vCPUs (AMD EPYC).", "G₀W₀@HSE06 quasiparticle energies with their ground state, 4 runs (5 atoms): from 7 s (4 k-points, 721 bands, 165 eV screening cutoff) to 30 s (128 k-points, 361 bands, 100 eV screening cutoff) on 16 vCPUs (AMD EPYC), summing to 62 s.", "r²SCAN+rVV10 single point with band energies, 2 runs (5 atoms, 200 k-points): 6 s (bands at 24 k-points) and 6 s (bands at 5 k-points) on 4 vCPUs (AMD EPYC).", "r²SCAN single point, 2 runs (5 atoms): 6 s (100 k-points) and 7 s (338 k-points) on 4 vCPUs (AMD EPYC).", "r²SCAN single point with band energies, 6 runs (5 atoms): from 5 s (121 k-points, bands at 8 k-points) to 11 s (200 k-points, bands at 106 k-points) on 4 vCPUs (AMD EPYC), summing to 45 s.", "r²SCAN+SOC single point with band energies (5 atoms, 121 k-points, with a search for the band edges over many further k-points): 7 s on 16 vCPUs (AMD EPYC).", "r²SCAN+SOC single point with band energies (5 atoms, 121 k-points, bands at 8 k-points): 8 s on 4 vCPUs (AMD EPYC).", "Together these used 27 vCPU-minutes."]}}